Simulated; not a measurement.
{"material": "amorphous SiO₂/largely crystalline HfO₂ with an oxide layer of 75% Ca and 25% Na", "family": "dipole layers between amorphous silica and largely crystalline hafnia", "design": {"dopant": "Ca", "codopant": "Na", "share": 25}, "added_cations_1e14_per_cm2": {"Ca": 5.44, "Na": 1.81}, "method": "Learned potentials made this structure. NEP89 quenched the two films, and PET-MAD relaxed them, and then, with every mass set to 25 u, melted the middle of the stack at 5000 K, held it at 3200 K for 4.5 ps, cooled it to 1400 K in 9 ps and then to 100 K, and relaxed it. r²SCAN at 500 eV (PAW, Γ point, dipole correction) then relaxed it for up to 12 steps, towards 0.12 eV/Å. Atoms tagged 0 stayed where the potentials put them, and those tagged 2 moved as one body. The undoped stacks' and crystalline oxides' values were calculated beforehand in the DFT code, with the same PAW files. A threshold shift is the vacuum step of a blank, which is the same stack with a layer of HfO₂, less this stack's.", "check_against_measurements": "This method missed its check: for six elements, differences between mean shifts were 0.32 V off, where 0.25 was allowed and predicting no change gives 0.44. That supports a large change's direction, and not its size. The other quantities are unchecked. No measured shift was compared for Ca. No measured shift was compared for Na.", "limits": "There is no silicon channel, gate metal or fixed charge, and the layer was put at the interface by hand. The potentials have no explicit long-range electrostatics. PET-MAD's energies favour large dipoles more than r²SCAN's do, so it probably exaggerates differences between layers. The slab's free faces can set its gap. The melt's height is fixed by an assumed volume for each oxide, which the added thickness mostly repeats.", "note": "This is one small glass. Its step scatters from glass to glass by 0.6 to 1.2 V, depending on the layer, so only the mean of many is a prediction. A state's shares are as the DFT code divides it among the atoms, and another division would give other shares.", "zero_of_the_shifts": "The blank only adds HfO₂ to HfO₂, which should shift nothing, yet its vacuum step lies 0.26 ± 0.05 V from that of the stack with no layer, for an unknown cause. So the zero of these shifts is unsure by about that much, and those from the blank were mostly more negative than the measured ones.", "threshold_shift_of_all_cells_V": {"mean": -1.138, "standard_error": 0.086, "cells": 128, "mean_from_the_stack_with_no_layer": -0.874}, "r2SCAN": {"vacuum_step_hafnia_less_silica_eV": -0.688, "slab_gap_eV": 4.166, "highest_filled_state_shares": {"O": 0.95, "Si": 0.02, "Hf": 0.01, "Ca": 0.02, "Na": 0.0}, "lowest_empty_state_shares": {"O": 0.42, "Si": 0.01, "Hf": 0.56, "Ca": 0.01, "Na": 0.0}, "threshold_shift_V": -1.002, "largest_force_left_eV_per_angstrom": 0.064, "dopants": {"Ca": {"effective_coordination_number": 4.74, "oxygen_bond_angstrom": 2.344, "share_of_its_oxygens_on_Si": 0.68, "share_of_its_oxygens_on_Hf": 0.5}, "Na": {"effective_coordination_number": 3.92, "oxygen_bond_angstrom": 2.39, "share_of_its_oxygens_on_Si": 0.43, "share_of_its_oxygens_on_Hf": 0.57}}, "Si_O_Si_bridges": 42, "oxygens_on_one_Si": 12, "O_O_bonds": 0}, "structure_from_the_learned_potentials": {"cell_angstrom": [10.5, 10.5, 28.0], "elements": "O O O O O O O O O Si O O Si Si O Si Si Si O O O O O O O Si O O O O O Si O O O O O O O O O O Si Si Si O Si O O O Si O O O Si Si O O Si Si Si O Si O Si Si O O Si O Si Si O Hf O O O O O O O Hf Hf O O O Hf Hf O Hf O O O Hf Hf O Hf O O O Hf O O O O O O Hf O O O O Hf O O Hf O Hf Hf O O O O Hf O Hf O O O O O Hf O Hf Hf O Hf Hf O Hf O Hf O O Ca O O O O O Na O Ca Ca Ca Na Ca O Ca", "tags": "100100010010101110101101110110001101111000110010000000101110111110110000222121121221112121122211111112121211212221111122122112111222221221222122111111111111111", "positions_angstrom": [[2.218, 2.292, 10.288], [7.977, 2.748, 6.745], [0.426, 9.484, 7.327], [4.785, 7.724, 12.985], [2.584, 2.646, 5.617], [4.185, 0.449, 6.078], [9.515, 9.741, 5.14], [1.553, 5.63, 9.712], [2.039, 4.202, 7.644], [7.746, 1.691, 7.94], [1.177, 0.909, 12.563], [6.371, 1.012, 7.484], [2.651, 1.033, 9.318], [0.568, 9.525, 5.701], [4.708, 3.366, 15.516], [5.275, 5.129, 9.613], [1.65, 5.919, 11.286], [9.56, 9.828, 8.115], [6.729, 9.667, 10.023], [1.297, 8.131, 5.203], [8.534, 6.024, 10.101], [4.218, 0.584, 9.642], [8.597, 4.931, 5.503], [7.973, 9.684, 14.273], [7.672, 2.118, 9.532], [3.79, 3.845, 11.993], [0.085, 3.268, 6.115], [8.438, 8.178, 11.609], [5.425, 6.422, 10.636], [8.351, 9.051, 7.359], [9.152, 0.88, 7.945], [5.559, 10.349, 6.736], [3.797, 2.353, 12.527], [0.161, 6.395, 11.755], [2.138, 6.81, 7.379], [1.556, 0.061, 10.089], [9.437, 9.356, 9.636], [7.972, 2.866, 12.139], [2.283, 4.584, 12.067], [9.245, 4.48, 8.087], [2.243, 1.184, 7.77], [7.773, 6.522, 7.454], [8.986, 6.598, 11.58], [4.4, 7.416, 11.481], [9.147, 3.828, 6.579], [1.614, 5.299, 5.32], [6.509, 10.361, 14.491], [8.038, 7.598, 5.118], [1.598, 0.23, 5.368], [6.657, 4.666, 8.714], [1.607, 3.85, 6.125], [4.051, 5.562, 8.637], [10.165, 6.702, 6.483], [6.602, 9.758, 5.597], [8.51, 1.948, 10.963], [1.216, 6.734, 6.044], [10.119, 2.1, 10.66], [4.789, 4.585, 13.121], [5.183, 9.713, 9.536], [2.69, 1.112, 6.2], [4.616, 4.819, 14.769], [2.798, 7.032, 11.499], [8.213, 9.5, 10.702], [4.351, 8.81, 10.593], [1.006, 1.364, 11.051], [8.066, 5.465, 8.635], [4.651, 3.972, 10.592], [5.641, 0.155, 13.128], [8.619, 6.443, 6.082], [5.19, 9.317, 7.968], [2.451, 5.576, 8.392], [8.099, 9.102, 5.748], [5.616, 3.948, 21.065], [4.147, 7.448, 22.452], [2.851, 2.202, 22.827], [4.226, 5.485, 18.526], [5.293, 9.198, 22.878], [6.771, 3.958, 17.254], [9.44, 2.418, 18.469], [8.146, 3.95, 20.875], [3.209, 5.556, 15.006], [6.733, 5.698, 21.356], [1.482, 2.201, 21.352], [1.754, 2.169, 19.23], [6.968, 5.754, 19.206], [1.914, 7.389, 17.155], [1.484, 9.2, 21.35], [0.512, 5.829, 17.277], [0.045, 2.198, 22.879], [3.213, 0.516, 18.703], [9.425, 5.448, 18.501], [2.852, 9.203, 22.825], [2.85, 5.704, 22.826], [4.147, 0.448, 22.455], [8.084, 3.896, 18.805], [4.224, 2.479, 18.395], [2.896, 3.94, 18.786], [9.832, 7.535, 17.139], [1.584, 3.91, 17.215], [5.685, 9.221, 15.374], [5.757, 9.256, 17.51], [2.897, 7.45, 20.868], [4.3, 9.237, 18.995], [5.292, 5.698, 22.878], [7.035, 0.428, 17.356], [8.101, 5.701, 22.831], [6.987, 2.17, 19.248], [5.747, 2.077, 16.949], [0.366, 3.951, 21.066], [7.038, 9.154, 19.211], [0.368, 7.45, 21.065], [0.045, 9.2, 22.878], [9.398, 7.45, 22.458], [4.542, 7.545, 17.162], [0.898, 9.116, 15.316], [5.869, 5.898, 17.395], [9.791, 0.322, 17.069], [0.566, 9.199, 17.325], [4.146, 3.947, 22.456], [8.147, 0.45, 20.873], [9.552, 9.218, 18.975], [8.103, 2.202, 22.832], [8.148, 7.449, 20.873], [0.527, 1.996, 17.25], [1.734, 5.748, 19.212], [6.734, 2.2, 21.358], [1.856, 0.464, 17.249], [4.536, 0.404, 17.117], [7.109, 7.504, 17.225], [2.896, 0.45, 20.869], [5.619, 0.45, 21.066], [9.399, 0.448, 22.456], [0.368, 0.45, 21.062], [1.482, 5.701, 21.352], [3.154, 7.47, 18.748], [5.293, 2.199, 22.882], [6.735, 9.199, 21.355], [8.435, 0.449, 18.723], [5.621, 7.449, 21.064], [9.397, 3.949, 22.459], [8.102, 9.202, 22.83], [8.472, 7.502, 18.724], [2.894, 3.95, 20.871], [0.044, 5.7, 22.88], [1.647, 3.93, 14.777], [5.837, 5.771, 15.298], [8.372, 6.079, 12.954], [6.549, 1.404, 15.134], [0.099, 5.366, 15.432], [0.228, 2.298, 15.34], [8.987, 4.153, 13.943], [1.792, 9.142, 19.128], [6.798, 7.512, 13.968], [10.129, 0.275, 14.38], [6.022, 2.412, 13.202], [9.959, 7.404, 14.69], [3.575, 0.174, 12.308], [8.427, 0.378, 11.503], [3.251, 7.815, 15.241]]}, "structure_after_r2SCAN": {"cell_angstrom": [10.5, 10.5, 28.0], "elements": "O O O O O O O O O Si O O Si Si O Si Si Si O O O O O O O Si O O O O O Si O O O O O O O O O O Si Si Si O Si O O O Si O O O Si Si O O Si Si Si O Si O Si Si O O Si O Si Si O Hf O O O O O O O Hf Hf O O O Hf Hf O Hf O O O Hf Hf O Hf O O O Hf O O O O O O Hf O O O O Hf O O Hf O Hf Hf O O O O Hf O Hf O O O O O Hf O Hf Hf O Hf Hf O Hf O Hf O O Ca O O O O O Na O Ca Ca Ca Na Ca O Ca", "tags": "100100010010101110101101110110001101111000110010000000101110111110110000222121121221112121122211111112121211212221111122122112111222221221222122111111111111111", "positions_angstrom": [[2.248, 2.326, 10.214], [7.977, 2.748, 6.745], [0.426, 9.484, 7.327], [4.876, 7.686, 12.916], [2.584, 2.646, 5.617], [4.185, 0.449, 6.078], [9.515, 9.741, 5.14], [1.529, 5.667, 9.682], [2.039, 4.202, 7.644], [7.746, 1.691, 7.94], [1.188, 1.014, 12.5], [6.371, 1.012, 7.484], [2.695, 1.029, 9.305], [0.568, 9.525, 5.701], [4.885, 3.267, 15.239], [5.275, 5.079, 9.578], [1.664, 5.927, 11.251], [9.56, 9.828, 8.115], [6.758, 9.667, 10.003], [1.297, 8.131, 5.203], [8.567, 6.018, 10.071], [4.247, 0.574, 9.637], [8.597, 4.931, 5.503], [8.049, 9.635, 13.95], [7.662, 2.13, 9.515], [3.761, 3.767, 11.834], [0.085, 3.268, 6.115], [8.436, 8.149, 11.562], [5.444, 6.34, 10.618], [8.351, 9.051, 7.359], [9.152, 0.88, 7.945], [5.559, 10.349, 6.736], [3.715, 2.328, 12.493], [0.202, 6.465, 11.719], [2.138, 6.81, 7.379], [1.6, 0.075, 10.088], [9.462, 9.333, 9.624], [8.047, 2.89, 12.076], [2.266, 4.539, 11.946], [9.245, 4.48, 8.087], [2.243, 1.184, 7.77], [7.773, 6.522, 7.454], [9.02, 6.588, 11.535], [4.447, 7.37, 11.434], [9.147, 3.828, 6.579], [1.614, 5.299, 5.32], [6.606, 10.338, 14.166], [8.038, 7.598, 5.118], [1.598, 0.23, 5.368], [6.657, 4.666, 8.714], [1.607, 3.85, 6.125], [4.051, 5.562, 8.637], [10.165, 6.702, 6.483], [6.602, 9.758, 5.597], [8.556, 1.962, 10.906], [1.216, 6.734, 6.044], [10.149, 2.124, 10.537], [4.816, 4.541, 12.866], [5.207, 9.706, 9.538], [2.69, 1.112, 6.2], [4.704, 4.714, 14.52], [2.844, 6.994, 11.502], [8.236, 9.496, 10.69], [4.373, 8.745, 10.53], [1.029, 1.414, 10.979], [8.066, 5.465, 8.635], [4.629, 3.849, 10.44], [5.685, 0.176, 12.848], [8.619, 6.443, 6.082], [5.19, 9.317, 7.968], [2.451, 5.576, 8.392], [8.099, 9.102, 5.748], [5.846, 3.831, 20.623], [4.376, 7.332, 22.011], [3.081, 2.085, 22.386], [4.452, 5.365, 18.135], [5.523, 9.081, 22.436], [7.071, 3.881, 16.812], [9.661, 2.26, 18.131], [8.376, 3.833, 20.433], [3.297, 5.418, 14.795], [6.963, 5.581, 20.914], [1.712, 2.084, 20.911], [1.965, 2.052, 18.801], [7.223, 5.647, 18.781], [2.133, 7.305, 16.733], [1.713, 9.083, 20.908], [0.762, 5.716, 16.813], [0.274, 2.081, 22.437], [3.406, 0.404, 18.287], [9.669, 5.318, 18.033], [3.082, 9.086, 22.383], [3.08, 5.587, 22.384], [4.376, 0.331, 22.013], [8.354, 3.794, 18.375], [4.44, 2.382, 18.052], [3.109, 3.834, 18.356], [10.061, 7.418, 16.693], [1.783, 3.774, 16.8], [5.783, 9.2, 15.044], [5.954, 9.15, 17.141], [3.126, 7.333, 20.426], [4.505, 9.122, 18.61], [5.521, 5.581, 22.436], [7.281, 0.272, 16.95], [8.33, 5.584, 22.39], [7.162, 2.074, 18.755], [6.021, 1.982, 16.707], [0.596, 3.834, 20.624], [7.276, 9.008, 18.784], [0.597, 7.334, 20.623], [0.274, 9.083, 22.436], [9.627, 7.333, 22.016], [4.773, 7.428, 16.789], [1.11, 9.037, 14.882], [6.092, 5.776, 17.02], [10.01, 0.198, 16.65], [0.798, 9.082, 16.889], [4.375, 3.83, 22.014], [8.376, 0.333, 20.432], [9.786, 9.079, 18.54], [8.332, 2.085, 22.391], [8.378, 7.332, 20.432], [0.726, 1.894, 16.886], [1.956, 5.641, 18.766], [6.964, 2.083, 20.916], [2.08, 0.375, 16.794], [4.783, 0.331, 16.792], [7.335, 7.381, 16.753], [3.126, 0.333, 20.427], [5.848, 0.333, 20.624], [9.629, 0.332, 22.015], [0.597, 0.333, 20.62], [1.711, 5.584, 20.91], [3.37, 7.355, 18.327], [5.523, 2.082, 22.441], [6.964, 9.082, 20.913], [8.676, 0.301, 18.301], [5.85, 7.332, 20.623], [9.626, 3.832, 22.018], [8.332, 9.085, 22.389], [8.703, 7.374, 18.266], [3.124, 3.833, 20.429], [0.273, 5.583, 22.438], [1.783, 3.714, 14.344], [5.954, 5.658, 14.963], [8.451, 6.018, 12.894], [6.728, 1.355, 14.831], [0.33, 5.26, 14.992], [0.245, 2.273, 15.041], [9.048, 4.06, 13.935], [2.01, 9.05, 18.691], [6.962, 7.473, 13.895], [10.136, 0.228, 14.155], [6.048, 2.428, 13.024], [10.254, 7.278, 14.226], [3.515, 0.141, 12.352], [8.498, 0.392, 11.442], [3.46, 7.689, 14.859]]}, "run_times": ["melt and quench of 2 cells with the learned potential PET-MAD, 64 runs (159 atoms): 2,047 to 5,089 s each on 4 vCPUs (AMD EPYC, Intel Xeon).", "r²SCAN relaxation, 128 runs (159 atoms): 94 to 1,174 s each on 16 vCPUs (AMD EPYC, Intel Xeon).", "HSE06 single point, 4 runs (159 atoms): 416 to 817 s each on 16 vCPUs (AMD EPYC, Intel Xeon)."]}